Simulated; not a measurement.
{"formula": "Ag2Zn2TeO6", "space_group": "C2/m", "property": "infrared spectrum", "method": {"name": "r²SCAN, from the harmonic vibrations at Γ and the Born charges", "program": "dft", "known_error": "In our tests of r²SCAN on 200 measured infrared and Raman lines of 41 crystals, half of the frequencies were within 1.6% and nine in ten within 7%, soft ones worst, but no intensity was compared with a measurement."}, "notes": ["By symmetry, the optical modes are 7Ag + 8Bg, seen in Raman spectra alone; and 6Au + 9Bu, seen in infrared spectra alone.", "Only a few kinds of bond are examined in naming a mode's motion, so it may also stretch others.", "The lines are at their harmonic, transverse frequencies. Stability away from Γ wasn't calculated. Intensities are areas, averaged over directions and for a mole of the formula as it's written. A relative one has the largest as 100, and is null where symmetry forbids the line. Brackets give the direction of the field that is absorbed. Only the main shares of the kinetic energy are given.", "The values leave out spin–orbit coupling.", "The remaining notes are on the crystal's structure and ground state.", "r²SCAN puts Cu's and Ag's filled d levels too high, so such a compound's gap is typically 0.8 to 1.5 eV too narrow, and can close."], "caution": "Some of these results are doubtful; see the notes after them.", "values": {"infrared_active_lines": 15, "strongest_line_cm-1": 612, "its_intensity_km_per_mol": 1077, "total_intensity_km_per_mol": 5165, "highest_polar_longitudinal_frequency_cm-1": 691, "lines": [{"frequency_cm-1": 57, "symmetry": "Bu (⊥ b)", "relative_intensity": 0, "raman_active": false, "kinetic_energy": "Ag 61%, Zn 17%"}, {"frequency_cm-1": 62, "symmetry": "Bg", "relative_intensity": null, "raman_active": true, "kinetic_energy": "Ag 93%"}, {"frequency_cm-1": 69, "symmetry": "Au (∥ b)", "relative_intensity": 0, "raman_active": false, "kinetic_energy": "Ag 62%, Zn 17%"}, {"frequency_cm-1": 87, "symmetry": "Ag", "relative_intensity": null, "raman_active": true, "kinetic_energy": "Ag 100%"}, {"frequency_cm-1": 88, "symmetry": "Bg", "relative_intensity": null, "raman_active": true, "kinetic_energy": "Zn 92%"}, {"frequency_cm-1": 115, "symmetry": "Bu (⊥ b)", "relative_intensity": 1, "raman_active": false, "kinetic_energy": "Zn 65%, Te 30%"}, {"frequency_cm-1": 132, "symmetry": "Bg", "relative_intensity": null, "raman_active": true, "kinetic_energy": "Ag 76%, O 19%"}, {"frequency_cm-1": 211, "symmetry": "Bu (⊥ b)", "relative_intensity": 4, "raman_active": false, "kinetic_energy": "Ag 40%, O 29%, Te 27%"}, {"frequency_cm-1": 214, "symmetry": "Bg", "relative_intensity": null, "raman_active": true, "kinetic_energy": "Zn 92%"}, {"frequency_cm-1": 215, "symmetry": "Ag", "relative_intensity": null, "raman_active": true, "kinetic_energy": "Zn 82%, O 18%"}, {"frequency_cm-1": 233, "symmetry": "Bu (⊥ b)", "relative_intensity": 39, "raman_active": false, "kinetic_energy": "Zn 57%, Te 21%, O 18%"}, {"frequency_cm-1": 241, "symmetry": "Au (∥ b)", "relative_intensity": 29, "raman_active": false, "kinetic_energy": "Zn 59%, Te 26%"}, {"frequency_cm-1": 272, "symmetry": "Ag", "relative_intensity": null, "raman_active": true, "kinetic_energy": "O 84%, Zn 16%"}, {"frequency_cm-1": 276, "symmetry": "Bg", "relative_intensity": null, "raman_active": true, "kinetic_energy": "O 93%"}, {"frequency_cm-1": 317, "symmetry": "Bg", "relative_intensity": null, "raman_active": true, "kinetic_energy": "O 87%"}, {"frequency_cm-1": 320, "symmetry": "Bu (⊥ b)", "relative_intensity": 2, "raman_active": false, "kinetic_energy": "O 80%"}, {"frequency_cm-1": 365, "symmetry": "Au (∥ b)", "relative_intensity": 40, "raman_active": false, "kinetic_energy": "O 88%"}, {"frequency_cm-1": 386, "symmetry": "Bu (⊥ b)", "relative_intensity": 87, "raman_active": false, "kinetic_energy": "O 66%, Te 28%"}, {"frequency_cm-1": 391, "symmetry": "Au (∥ b)", "relative_intensity": 65, "raman_active": false, "kinetic_energy": "O 82%, Te 18%"}, {"frequency_cm-1": 427, "symmetry": "Au (∥ b)", "relative_intensity": 21, "raman_active": false, "kinetic_energy": "O 95%"}, {"frequency_cm-1": 449, "symmetry": "Ag", "relative_intensity": null, "raman_active": true, "kinetic_energy": "O 98%"}, {"frequency_cm-1": 467, "symmetry": "Bu (⊥ b)", "relative_intensity": 39, "raman_active": false, "kinetic_energy": "O 89%"}, {"frequency_cm-1": 510, "symmetry": "Bg", "relative_intensity": null, "raman_active": true, "kinetic_energy": "O 99%"}, {"frequency_cm-1": 518, "symmetry": "Ag", "relative_intensity": null, "raman_active": true, "kinetic_energy": "O 100%"}, {"frequency_cm-1": 585, "symmetry": "Bg", "relative_intensity": null, "raman_active": true, "kinetic_energy": "O 96%", "motion": "stretches Te–O"}, {"frequency_cm-1": 605, "symmetry": "Ag", "relative_intensity": null, "raman_active": true, "kinetic_energy": "O 100%", "motion": "stretches Te–O"}, {"frequency_cm-1": 611, "symmetry": "Au (∥ b)", "relative_intensity": 23, "raman_active": false, "kinetic_energy": "O 95%", "motion": "stretches Te–O"}, {"frequency_cm-1": 612, "symmetry": "Bu (⊥ b)", "relative_intensity": 100, "raman_active": false, "kinetic_energy": "O 87%", "motion": "stretches Te–O"}, {"frequency_cm-1": 652, "symmetry": "Bu (⊥ b)", "relative_intensity": 30, "raman_active": false, "kinetic_energy": "O 88%", "motion": "stretches Te–O"}, {"frequency_cm-1": 667, "symmetry": "Ag", "relative_intensity": null, "raman_active": true, "kinetic_energy": "O 100%", "motion": "stretches Te–O"}]}, "structure": {"cell": {"a": 5.334, "b": 9.18, "c": 6.292, "beta": 96.48}, "sites": [["Ag", "4g", 0, 0.1637, 0], ["Zn", "4h", 0, 0.3376, 0.5], ["Te", "2c", 0, 0, 0.5], ["O", "4i", 0.3253, 0, 0.661], ["O", "8j", 0.1267, 0.1571, 0.3302]], "relaxed_in": "r²SCAN", "starting_structure": "a calculated one from the Alexandria database"}, "ground_state": {"method": "r²SCAN", "program": "dft", "energy_above_hull_meV_per_atom": 30, "magnetic_order": "none"}, "notes_on_the_results": {"notes": ["The second strongest line, at 386 cm⁻¹, is 87% as strong as the strongest, so a small error could make them change places.", "The Born charges, as means over directions and each element's atoms, are 1.10 for Ag, 2.24 for Zn, 4.69 for Te and −1.89 for O. A line's dipole needn't follow from the mean Born charges, since their principal values run from 0.66 to 1.91 for Ag, from 1.47 to 2.68 for Zn, from 3.70 to 5.42 for Te and from −2.39 to −1.37 for O."]}, "run_times": {"this_property": ["r²SCAN DFPT Γ-point phonons, permittivity and Born charges with their ground state (11 atoms, 180 k-points, further k-points of its own for the field's response): 64 s on 16 vCPUs (AMD EPYC)."]}}